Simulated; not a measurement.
{"formula": "CsSmMnSe3", "space_group": "Cmcm", "property": "electronic permittivity and Born charges", "method": {"name": "HSE06 perturbation theory, with the ions held, on the structure from r²SCAN+rVV10, in its magnetic order and averaged over that order's domains", "program": "our DFT code", "known_error": "In our tests of HSE06 on 15 magnetic insulators, beside four in which it gave no value or didn't finish, the electronic permittivity was typically 6% from the measured one, and no crystal's mean error was much over 10%, except in two compounds of Eu, whose values were 20 and 51% too high, but no tested crystal had 4f in the core."}, "notes": ["The indices and the reflectance, at normal incidence, hold well below the gap and above the vibrations, and the polarisability is by Clausius and Mossotti's relation. A single permittivity is a mean over directions, and the single index and the reflectance follow from the mean electronic permittivity. The principal indices are listed lowest first, and the birefringence is their spread.", "Tensors have x along a and y in the plane of a and b, and a Born tensor is that of the atom at its site's listed position, with a row for each direction of the field. An element's sites are numbered in the structure's order.", "The structure's stability wasn't tested in HSE06.", "The remaining notes are on the crystal's structure and ground state.", "Sm is calculated as trivalent, with its 4f electrons held in the core, so their moment and levels are left out. Its PAW file is pslibrary's, regenerated with an added f projector that was set by agreement with VASP.", "Sm's empty 4f level may really lie below the conduction band, and narrow the gap.", "Without a U, the gap in r²SCAN+rVV10 of a compound with moments on an open d shell can be several times too narrow.", "r²SCAN+rVV10 can choose the wrong magnetic order, or give one to a crystal that really has none."], "caution": "Some of these results are doubtful; see the notes after them.", "structure": {"cell": {"a": 4.231, "b": 15.733, "c": 11.189}, "sites": [["Cs", "4c", 0, 0.2606, 0.25], ["Sm", "4a", 0, 0, 0], ["Mn", "4c", 0, 0.5403, 0.25], ["Se", "4c", 0, 0.947, 0.25], ["Se", "8f", 0, 0.3786, 0.5593]], "relaxed_in": "r²SCAN+rVV10", "starting_structure": "a measured one from the Crystallography Open Database"}, "values": {"electronic_permittivity": 4.95, "refractive_index": 2.22, "principal_refractive_indices": [2.007, 2.316, 2.335], "birefringence": 0.328, "reflectance_below_the_gap": 0.144, "electronic_polarisability_Å3_per_formula_unit": 25.3, "electronic_permittivity_tensor": [[5.37, 0, 0], [0, 4.03, 0], [0, 0, 5.45]], "born_charges_e": [{"site": "Cs", "mean": 1.43, "tensor": [[1.13, 0, 0], [0, 1.88, 0], [0, 0, 1.27]]}, {"site": "Sm", "mean": 3.63, "tensor": [[4.53, 0, 0], [0, 1.83, 0.32], [0, 0.52, 4.52]]}, {"site": "Mn", "mean": 1.43, "tensor": [[1.71, 0, 0], [0, 0.73, 0], [0, 0, 1.85]]}, {"site": "Se1", "mean": -2.15, "tensor": [[-2.2, 0, 0], [0, -1.14, 0], [0, 0, -3.12]]}, {"site": "Se2", "mean": -2.16, "tensor": [[-2.59, 0, 0], [0, -1.65, 0.1], [0, 0.16, -2.26]]}]}, "ground_state": {"method": "r²SCAN+rVV10", "program": "our DFT code", "energy_above_hull_meV_per_atom": 0, "magnetic_order_without_4f_moments": "antiferromagnetic"}, "notes_on_the_results": {"notes": ["The field's k-mesh was a little too coarse. So HSE06's response is corrected by half of the change that PBEsol+U shows from that mesh to a converged one, since HSE06's electronic permittivity changed by about that share in our tests. Uncorrected, the mean electronic permittivity is 4.85."]}, "run_times": {"this_property": ["Our DFT code, HSE06 single point (24 atoms, 8 k-points, spin-polarised): 13 min on 16 vCPUs (AMD EPYC).", "Our DFT code, HSE06 DFPT permittivity and Born charges with their ground state (24 atoms, 8 k-points, spin-polarised): 68 min on 32 vCPUs (AMD EPYC).", "Our DFT code, PBEsol+U single point (24 atoms, 12 k-points, spin-polarised): 52 s on 4 vCPUs (AMD EPYC).", "Our DFT code, PBEsol+U single point (24 atoms, 60 k-points, spin-polarised): 48 s on 16 vCPUs (AMD EPYC).", "Our DFT code, PBEsol+U single point with band energies, 2 runs (24 atoms, 60 k-points, spin-polarised): 82 s (bands at 51 k-points) and 1.8 min (bands at 35 k-points) on 16 vCPUs.", "Our DFT code, PBEsol+U DFPT permittivity and Born charges with their ground state (24 atoms, 8 k-points, spin-polarised): 6.0 min on 16 vCPUs (Intel Xeon).", "Our DFT code, PBEsol+U DFPT permittivity and Born charges with their ground state (24 atoms, 24 k-points, 192-point k-mesh for the field's response in a reduced basis, spin-polarised): 16 min on 32 vCPUs (Intel Xeon).", "Together these used 51 vCPU-hours."]}}